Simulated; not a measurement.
{"formula": "CaCrF5", "space_group": "C2/c", "property": "surface energy and band edges", "of": {"face": "(1 1 -2)", "termination": "F, with F at 0.20 Å, F at 0.65 Å and Ca2Cr2F4 at 1.38 Å beneath it as cut"}, "method": {"name": "r²SCAN+U (U = 1 eV on Cr) on a slab, with HSE06 for the band edges that are marked so", "program": "dft", "known_error": "Magnets with a gap are untested, and on ten faces of other crystals ionisation energies were on average 0.8 eV too low in r²SCAN and 0.4 eV off in HSE06, and up to 1.7 and 1.1 too low. No slab in those tests had a U."}, "notes": ["The slab was started in the crystal's magnetic order, and no other was tried at the face.", "The band edges are the crystal's own, and leave out the face's states in the gap.", "The moments are sizes, for each element's outermost atoms, however deep those lie. Each is within a sphere whose radius is about 0.4 of its atom's shortest bond, so a change in that bond at the face changes the value by that alone.", "The cut breaks 6.6 Ca–F (2.30 to 2.39 Å) and 3.3 Cr–F (1.95 Å) bonds per nm², for the two new faces together.", "With a U, the d or f electrons at a face may have several states, and no other was sought.", "The slab is bare and stoichiometric. A learned potential (PET-OMat) chose its cut and starting positions, from which r²SCAN+U relaxed it, with its middle held. A reconstruction may have been missed.", "The remaining notes are on the crystal's structure and ground state.", "In our tests on five chlorides and bromides, the gap in r²SCAN with a U was up to 1.5 eV too narrow. We have tested no fluoride, whose gap may be several eV too narrow.", "r²SCAN+U can choose the wrong magnetic order, or give one to a crystal that really has none."], "structure": {"cell": {"a": 8.966, "b": 6.459, "c": 7.535, "beta": 114.91}, "sites": [["Ca", "4e", 0, 0.4554, 0.25], ["Cr", "4a", 0, 0, 0], ["F", "4e", 0, 0.0755, 0.25], ["F", "8f", 0.0124, 0.2933, 0.9712], ["F", "8f", 0.2299, 0.0219, 0.6186]], "relaxed_in": "r²SCAN+U (U = 1 eV on Cr)", "starting_structure": "a measured one from the Crystallography Open Database", "slab": {"atoms": 84, "thickness_A": 19.5, "surface_cell": {"a": 5.53, "b": 11.04, "gamma": 85.2}}}, "values": {"surface_energy_J_per_m2": 0.57, "ionisation_energy_eV": 7.36, "electron_affinity_eV": 3.99, "ionisation_energy_hse06_eV": 8.56, "electron_affinity_hse06_eV": 3.39, "gap_at_face_eV": 1.84, "filled_surface_states_above_valence_top_eV": 0.63, "empty_surface_states_below_conduction_bottom_eV": 0.91, "tensile_surface_stress_averaged_over_directions_N_per_m": 0.7, "outer_atoms_move_out_from_slab_middle_A": {"F": -0.06}, "moment_within_spheres_of_topmost_atoms_μB": {"Cr": 2.36}, "their_moment_within_spheres_in_the_crystal_μB": {"Cr": 2.37}}, "ground_state": {"method": "r²SCAN+U", "program": "dft", "energy_above_hull_meV_per_atom": 7, "magnetic_order": "antiferromagnetic"}, "run_times": {"this_property": ["The learned potential PET-OMat, first guess at the structure, which DFT may not use (14 atoms): 10 s on 4 vCPUs (Intel Xeon).", "The learned potential PET-OMat, screening and relaxations of candidate slabs, 4 runs: from 1.8 min (at most 96 atoms, 1 face) to 6.0 min (at most 96 atoms, 14 faces) on 16 vCPUs, summing to 15 min.", "r²SCAN+U relaxation in a fixed cell (56 atoms, 6 k-points, spin-polarised, cell with vacuum, 5 steps): 44 s on 16 vCPUs (AMD EPYC).", "r²SCAN+U single point (56 atoms, 8 k-points, spin-polarised, cell with vacuum): 49 s on 16 vCPUs (AMD EPYC).", "r²SCAN+U single point (14 atoms, 64 k-points, spin-polarised): 33 s on 4 vCPUs (Intel Xeon Platinum 8488C).", "r²SCAN+U relaxation in a fixed cell, 4 runs (spin-polarised, cell with vacuum): from 41 s (42 atoms, 9 k-points, 5 steps) to 2.3 min (84 atoms, 6 k-points, 8 steps) on 16 vCPUs (AMD EPYC), summing to 5.6 min.", "r²SCAN+U single point, 8 runs (spin-polarised): from 9 s (14 atoms, 60 k-points) to 2.1 min (84 atoms, 12 k-points, cell with vacuum) on 16 vCPUs (AMD EPYC), summing to 6.7 min.", "r²SCAN+U single point with band energies, 2 runs (84 atoms, spin-polarised, cell with vacuum): 3.0 min (8 k-points, bands at 22 k-points) and 4.6 min (12 k-points, bands at 20 k-points) on 16 vCPUs (AMD EPYC).", "r²SCAN+U single point with band energies, 2 runs (14 atoms, bands at 1 k-point, spin-polarised): 14 s (32 k-points) and 17 s (45 k-points) on 4 vCPUs (AMD EPYC).", "HSE06 single point with band energies (14 atoms, 32 k-points, bands at 1 k-point, spin-polarised): 23 s on 16 vCPUs (AMD EPYC).", "HSE06 single point, 2 runs (56 atoms, spin-polarised, cell with vacuum): 2.6 min (4 k-points) and 4.1 min (6 k-points) on 16 vCPUs (AMD EPYC).", "Together these used 12 vCPU-hours.", "These runs were for 3 cuts of its faces together."]}}